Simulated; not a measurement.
{"formula": "TiTaFe4", "space_group": "P-3m1", "property": "magnetic ground state among collinear orders", "method": {"name": "r²SCAN", "program": "dft", "known_error": "On metals of V to Ni other than oxides and halides in our tests, it told rightly whether a magnet has a net moment or is an antiferromagnet in 82 of 96, made strong magnets' net moments 14% too large on average, and gave moments to 13 of 22 that have no magnetic order. Its competing phases and elements may have used any of our builds. Put on one zero, their energies agreed within 0.13 meV per atom in nine of ten, but about one magnetic run in fifty ended in another state."}, "notes": ["The moments are spins alone, and a site's is that within a sphere whose radius is about 0.4 of its atom's shortest bond.", "A label such as Fe1 counts that element's sites, in the structure's order.", "The values with spin–orbit coupling rest on a further run, with no atom moved and the spins started along c. All the others leave it out.", "The polarisation is averaged over about 0.1 eV.", "Moments that are too large can reverse the polarisation's sign, as they do in iron.", "r²SCAN puts the magnetic metals Cr, Fe and Co too low in energy beside many of their compounds, so one that has been made can seem unstable, most of all where that element is among its competing phases.", "In our tests r²SCAN made most magnetic metals' net moments too large, a few by over half. A weak moment can be several times too large, and even a large one may not be real."], "caution": "Some of these results are doubtful; see the notes after them.", "values": {"magnetic_order": "ferrimagnetic", "kind_of_order_is_decided_in_this_method": true, "net_moment_μB_per_formula_unit": 7.74, "magnetisation_T": 1.12, "site_moments_μB": {"Ti": -0.97, "Ta": -0.32, "Fe1": 2.56, "Fe2": 2.56, "Fe3": 2.47}, "spin_polarisation_at_fermi_level_percent": 32, "with_spin_orbit": {"sizes_of_spin_moments_μB": {"Ti": 0.97, "Ta": 0.31, "Fe": 2.5}, "net_spin_moment_μB_per_formula_unit": 7.75}, "without_it_on_the_same_k_points": {"sizes_of_spin_moments_μB": {"Ti": 0.97, "Ta": 0.32, "Fe": 2.5}, "net_spin_moment_μB_per_formula_unit": 7.76}, "list_of_orders": [{"order": "the ground state's order (spins opposed in none of the Fe3–Fe3 pairs at 2.39 Å, none of the Fe1–Fe3 pairs at 2.43 Å, none of the Fe2–Fe3 pairs at 2.43 Å, all of the Fe3–Ti pairs at 2.79 Å and all of the Fe1–Ti pairs at 2.84 Å)", "energy_meV_per_magnetic_atom": 0}, {"order": "spins opposed in none of the Fe3–Fe3 pairs at 2.39 Å, none of the Fe1–Fe3 pairs at 2.43 Å, half of the Fe2–Fe3 pairs at 2.43 Å, all of the Fe3–Ti pairs at 2.79 Å and all of the Fe1–Ti pairs at 2.84 Å", "energy_meV_per_magnetic_atom": 24}, {"order": "spins opposed in none of the Fe3–Fe3 pairs at 2.39 Å, half of the Fe1–Fe3 pairs at 2.43 Å, half of the Fe2–Fe3 pairs at 2.43 Å, none of the Fe3–Ti pairs at 2.79 Å and all of the Fe1–Ti pairs at 2.84 Å (0.5 μB on only half of the Ti)", "energy_meV_per_magnetic_atom": 82}]}, "structure": {"cell": {"a": 4.847, "c": 7.901}, "sites": [["Ti", "2d", "1/3", "2/3", 0.0578], ["Ta", "2d", "1/3", "2/3", 0.4397], ["Fe", "1a", 0, 0, 0], ["Fe", "1b", 0, 0, 0.5], ["Fe", "6i", 0.1687, 0.8313, 0.7506]], "relaxed_in": "r²SCAN", "starting_structure": "a calculated one from the Materials Project"}, "ground_state": {"method": "r²SCAN", "program": "dft", "energy_above_hull_meV_per_atom": 11}, "notes_on_the_results": {"notes": ["By their coarse meshes of k-points, the list's energies can be several meV off.", "This is the lowest state found from 83 collinear starts. The list's distances and energies, per Fe, are from rougher runs with fewer k-points, on the structure relaxed from parallel spins. Some spins of a parallel start turned over by themselves, so there is no relaxed parallel state to compare with. The list leaves out further states, from +101 up.", "By our own fit to the orders' energies, the couplings compete. So a non-collinear order, which this search leaves out, may be lower."]}}